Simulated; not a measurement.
{"formula": "Mg2PdZn2", "space_group": "C2/c", "property": "optical response and colour of a metal", "method": {"name": "r²SCAN", "program": "dft", "known_error": "In our tests on 21 metals, its reflectance near 633 nm missed the measured one by 4 percentage points in the median, but by 19 to 28 in copper, TiN and AuAl₂, and in an earlier test by 38 in VN."}, "notes": ["The spectrum is that of independent particles, without local fields or spin–orbit coupling. The free electrons' damping isn't calculated, but taken as 0.1 eV. The transitions between bands are smeared by 0.1 eV, and their lifetimes, which would smooth peaks and dips, are left out.", "A reflectance is a flat surface's at normal incidence, and the colour is that of its mirror reflection in daylight. They and ε are means over polarisations. The film is free-standing and has that mean ε, and the sunlight is AM1.5G. The sphere is far smaller than the wavelength, and a value for a range is a mean over photon energy.", "The lowest plasmon is taken as the first energy at which ε₁ rises through zero with an ε₂ under 2, or under 5 if that zero is sharp. The strongest peak of energy loss can lie far higher. Over 8 eV ε₁ often grazes zero, so the plasmon can be many eV wide, and another zero could have counted. Its energy hasn't been tested against measurement."], "structure": {"cell": {"a": 9.208, "b": 5.307, "c": 7.187, "beta": 109.74}, "sites": [["Mg", "8f", 0.1707, 0.1196, 0.1392], ["Pd", "4e", 0, 0.7468, 0.25], ["Zn", "8f", 0.1116, 0.3564, 0.4683]], "relaxed_in": "r²SCAN", "starting_structure": "a calculated one from the Alexandria database"}, "values": {"unscreened_plasma_energy_of_free_electrons_eV": 6.44, "least_unscreened_plasma_energy_over_polarisations_eV": 5.78, "polarisation_of_plasmon_and_onset": "in the direction in which the crystal conducts best", "lowest_plasmon_eV": 11.77, "interband_onset_eV": null, "reflectance_percent": {"450 nm": 66, "550 nm": 66, "633 nm": 75, "650 nm": 76}, "permittivity_at_633_nm": {"ε1": -15, "ε2": 12}, "interband_ε2": {"0.5 eV": 107, "0.75 eV": 54, "1 eV": 36, "1.25 eV": 25, "1.5 eV": 20, "2 eV": 11, "3 eV": 8.9, "5 eV": 3.4}, "plasmonic_quality_−ε1/ε2_at_633_nm": 1.2, "colour_CIELAB": {"L*": 86, "a*": 4, "b*": 2, "C*": 4}, "sunlight_absorbed_by_an_opaque_piece_percent": 23, "daylight_through_a_10_nm_film_percent": 29, "width_of_hyperbolic_range_eV": 0.0, "absorption_of_a_small_sphere_in_water_um2_per_um3": {"400 to 700 nm": 17, "700 to 1350 nm": 2.6}, "mean_interband_ε2_from_800_to_2500_nm": 42}, "ground_state": {"method": "r²SCAN", "program": "dft", "energy_above_hull_meV_per_atom": 89, "magnetic_order": "none"}, "notes_on_the_results": {"notes": ["The free electrons' plasma energy is 6.44 eV (6.9 at 35° from c, 6.5 along b and 5.8 at 54° from a). The plasmon is given for light polarised in the direction in which the crystal conducts best. With the transitions between bands, the lowest plasmon lies at 11.77 eV, where that polarisation's ε₁ rises through zero and ε₂, with the free electrons' part, is 0.92.", "For light polarised in the direction in which the crystal conducts best, the ε₂ of the transitions between bands is already over 1 at 0.3 eV, the lowest energy that is looked at, so no onset is given. A clear window, in which it stays under 1 just above the plasmon, is looked for only where the plasmon lies under 5 eV.", "At 633 nm, by axis, ε is −20 + 15i along b, −15 + 8.2i at 9° from c and −10 + 13i nearly perpendicular to the bc plane. Depending on the polarisation, the reflectance runs from 66 to 79%, a contrast of 13 points.", "The absorption of a small sphere of it in water has no strong, clear peak between 0.5 and 5 eV, but rises to 155 μm² per μm³ by 5 eV. The sphere's plasmon needs ε₁ near −3.5 and a small ε₂."]}, "run_times": {"this_property": ["r²SCAN single point with independent-particle optics (10 atoms, 384 k-points, 124 bands, k·p interpolation between the k-points): 47 s on 16 vCPUs (AMD EPYC)."]}}